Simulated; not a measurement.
{"formula": "Nb5Te4", "space_group": "I4/m", "property": "phonon-limited electrical resistivity", "method": {"name": "An attempt at harmonic phonons and their coupling to the electrons by linear response in PBEsol, with spin–orbit coupling", "program": "dft", "known_error": "In our tests on 16 heavy metals it gave 0.6 to 1.3 times the measured resistivities, and typically 0.85 times."}, "notes": ["The second relaxation has no spin–orbit coupling.", "It's in PBEsol since we don't run r²SCAN's linear response with spin–orbit coupling.", "The remaining notes are on the crystal's structure and ground state.", "A real form can lie above another if it is made at high pressure or temperature. DFT can also misrank two forms, as r²SCAN puts rutile above anatase, and hcp Co above bcc."], "structure": {"cell": {"a": 10.377, "c": 3.709}, "sites": [["Nb", "2a", 0, 0, 0], ["Nb", "8h", 0.3131, 0.382, 0], ["Te", "8h", 0.0624, 0.2844, 0]], "relaxed_in": "r²SCAN", "starting_structure": "a measured one from the Crystallography Open Database"}, "values": {"resistivity_300K_microohm_cm": null}, "ground_state": {"method": "r²SCAN", "program": "dft", "energy_above_hull_meV_per_atom": 17, "magnetic_order": "none"}, "notes_on_the_results": {"notes": ["No value is given. In PBEsol it has an imaginary harmonic phonon, of 3.4i meV at q = (0.5, 0, 0.5) in the reciprocal axes of the cell that is given. The crystal may distort, or be held by its atoms' own motion, or the functional may be wrong. A mode this small can also come from too few k-points. In that phonon, Nb has 61% of the atoms' mean square displacement and Te 39%. That displacement is 61% along c and 39% in the plane of a and b. Of the mean square motion between Nb and its nearest neighbours (Nb and Te), 20% is along the bonds and the rest across them. The run stops at the first phonon past about 2.5i meV, so any that it hadn't reached may be more strongly imaginary. For the linear response, the crystal was first relaxed again in PBEsol, where its volume is 4.1% smaller.", "The remaining notes are on the crystal's structure and ground state.", "The crystal lies 17 meV per atom above another structure of this formula, one from the Materials Project in space group I4/m too, with much the same sites but 8% larger in volume."]}, "run_times": {"this_property": ["PBEsol single point, 2 runs (9 atoms): 6 s (48 k-points) and 18 s (648 k-points) on 4 vCPUs (AMD EPYC).", "PBEsol relaxation (9 atoms, 180 k-points, 6 steps): 16 s on 4 vCPUs (AMD EPYC).", "PBEsol+SOC DFPT electron–phonon coupling with its ground state, Boltzmann resistivity and Eliashberg equations, stopped early after an imaginary phonon (9 atoms, 192 k-points, 24-point q-mesh): 3.8 h on 60 vCPUs (Intel Xeon).", "Together these used 225 vCPU-hours."]}}